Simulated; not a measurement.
{"formula": "CaRu2Al2B", "space_group": "P4/mmm", "property": "plasma frequency and Fermi velocity", "method": {"name": "r²SCAN", "program": "The DFT code and BoltzTraP2 26.3.1", "known_error": "In our tests on 28 metals, its plasma frequencies missed the measured ones by 13% in the median and were mostly too high, most of all in the magnets Fe and FeSn, at 1.7 and 2.6 times the measured."}, "notes": ["BoltzTraP2 interpolated the bands from 205 irreducible k-points. The sums over the Fermi surface are at 300 K, without spin–orbit coupling. The plasma frequency is Drude's, unscreened. All electrons are taken to have one mean free path λ, which isn't calculated. Correlations that make electrons heavier are left out."], "values": {"plasma_frequency_eV": 4.12, "rms_fermi_velocity_1e5_m_per_s": 5.48, "resistivity_times_mean_free_path_1e-16_ohm_m2": 16.2, "lowest_plasma_frequency_eV": 4.1, "highest_plasma_frequency_eV": 4.13, "resistivity_times_mean_free_path_along_best_axis_1e-16_ohm_m2": 16.0, "resistivity_times_mean_free_path_along_worst_axis_1e-16_ohm_m2": 16.5}, "structure": {"cell": {"a": 4.193, "c": 5.517}, "sites": [["Ca", "1a", 0, 0, 0], ["Ru", "2e", 0, 0.5, 0.5], ["Al", "2h", 0.5, 0.5, 0.2453], ["B", "1b", 0, 0, 0.5]], "relaxed_in": "r²SCAN", "starting_structure": "a calculated one, made by putting other elements into a structure from the Materials Project or the Crystallography Open Database and relaxing it with the learned potential PET-OMat"}, "ground_state": {"method": "r²SCAN", "program": "dft", "energy_above_hull_meV_per_atom": 38, "magnetic_order": "none"}, "notes_on_the_results": {"notes": ["The plasma frequency is 4.13 eV in the ab plane and 4.10 along c, with a root mean square of 4.12. On their own k-mesh, these sums have 0.35 states per eV and atom at the Fermi level.", "The resistivity times λ is 16.0 × 10⁻¹⁶ Ω m² in the ab plane and 16.5 along c, with a harmonic mean of 16.2."]}, "run_times": {"this_property": ["r²SCAN single point with band energies, 3 runs (6 atoms, 490 k-points): from 9 s (bands at 84 k-points) to 13 s (bands at 320 k-points) on 4 vCPUs (AMD EPYC), summing to 35 s.", "BoltzTraP2, band interpolation and Boltzmann transport, 2 runs (6 atoms, 3 bands): 5 s (205 irreducible k-points) and 6 s (84 irreducible k-points) on 4 vCPUs (Intel Xeon).", "Together these used 3.1 vCPU-minutes."]}}